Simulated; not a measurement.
{"formula": "MnRhAs", "space_group": "P-62m", "property": "optical response and colour of a metal", "method": {"name": "r²SCAN", "program": "dft", "known_error": "In our tests on 21 metals, its reflectance near 633 nm missed the measured one by 4 percentage points in the median, but by 19 to 28 in copper, TiN and AuAl₂, and in an earlier test by 38 in VN."}, "notes": ["The spectrum is that of independent particles, without local fields or spin–orbit coupling. The free electrons' damping isn't calculated, but taken as 0.1 eV. The transitions between bands are smeared by 0.1 eV, and their lifetimes, which would smooth peaks and dips, are left out.", "A reflectance is a flat surface's at normal incidence, and the colour is that of its mirror reflection in daylight. They and ε are means over polarisations. The film is free-standing and has that mean ε, and the sunlight is AM1.5G. The sphere is far smaller than the wavelength, and a value for a range is a mean over photon energy.", "These are the figures of the magnetic order that is given, and can change much with that order. The plasma energy and colour can be far off if the moments are false.", "The lowest plasmon is taken as the first energy at which ε₁ rises through zero with an ε₂ under 2, or under 5 if that zero is sharp. The strongest peak of energy loss can lie far higher. Over 8 eV ε₁ often grazes zero, so the plasmon can be many eV wide, and another zero could have counted. Its energy hasn't been tested against measurement.", "The remaining notes are on the crystal's structure and ground state.", "r²SCAN can give a metal moments that are too large, or that the real one lacks, and can choose the wrong order.", "r²SCAN's large moments on Mn made several metals' volumes over 5% too large in our tests."], "structure": {"cell": {"a": 6.472, "c": 3.723}, "sites": [["Mn", "3f", 0.4103, 0, 0], ["Rh", "3g", 0.7465, 0, 0.5], ["As", "1a", 0, 0, 0], ["As", "2d", "1/3", "2/3", 0.5]], "relaxed_in": "r²SCAN", "starting_structure": "a measured one from the Crystallography Open Database"}, "values": {"unscreened_plasma_energy_of_free_electrons_eV": 2.44, "least_unscreened_plasma_energy_over_polarisations_eV": 2.32, "polarisation_of_plasmon_and_onset": "along c", "lowest_plasmon_eV": 20.7, "interband_onset_eV": null, "reflectance_percent": {"450 nm": 49, "550 nm": 48, "633 nm": 47, "650 nm": 46}, "permittivity_at_633_nm": {"ε1": 8.6, "ε2": 16}, "interband_ε2": {"0.5 eV": 30, "0.75 eV": 50, "1 eV": 38, "1.25 eV": 23, "1.5 eV": 21, "2 eV": 17, "3 eV": 16, "5 eV": 8.0}, "colour_CIELAB": {"L*": 75, "a*": 1, "b*": 0, "C*": 1}, "sunlight_absorbed_by_an_opaque_piece_percent": 48, "daylight_through_a_10_nm_film_percent": 25, "width_of_hyperbolic_range_eV": 0.0, "absorption_of_a_small_sphere_in_water_um2_per_um3": {"400 to 700 nm": 13, "700 to 1350 nm": 5.3}, "mean_interband_ε2_from_800_to_2500_nm": 34}, "ground_state": {"method": "r²SCAN", "program": "dft", "energy_above_hull_meV_per_atom": 0, "magnetic_order": "antiferromagnetic"}, "notes_on_the_results": {"notes": ["The free electrons' plasma energy is 2.44 eV (2.3 across c and 2.7 along c). The plasmon is given for light polarised along c, where the crystal conducts best. That polarisation's ε₁ first rises through zero at 0.32 eV, but with an ε₂ of 54 that is too damped to count as a plasmon. The lowest zero that is sharp, or has little loss, is the plasmon at 20.70 eV.", "Up to 8 eV, the mean ε₂ of the transitions between bands has a local peak of 49 at 0.8 eV. For light polarised along c, the ε₂ of the transitions between bands is already over 1 at 0.3 eV, the lowest energy that is looked at, so no onset is given. A clear window, in which it stays under 1 just above the plasmon, is looked for only where the plasmon lies under 5 eV.", "The absorption of a small sphere of it in water has no strong, clear peak between 0.5 and 5 eV, but rises to 52 μm² per μm³ by 5 eV. The sphere's plasmon needs ε₁ near −3.5 and a small ε₂.", "From 0.77 eV to 1.94 eV, ε₁ is negative for one polarisation and positive for another, and that is the widest of several such stretches. But to count as hyperbolic it has to be larger in size than ε₂ in both, and no such range is 0.05 eV wide. Within that stretch it comes nearest at 1.68 eV, where ε is 9.4 + 19i across c and −6.1 + 18i along c."]}, "run_times": {"this_property": ["r²SCAN single point with independent-particle optics (18 atoms, 448 k-points, 142 empty bands, spin-polarised): 8.5 min on one H100 GPU."]}}